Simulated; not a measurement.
{"formula": "Er2Si2O7", "space_group": "C2/m", "property": "pair of antisites", "of": {"defect": "Er and Si on each other's sites", "charge": 0}, "method": {"name": "r²SCAN supercell, relaxed in a fixed cell", "program": "our DFT code", "known_error": "It wasn't checked against measurement; in our tests larger cells changed it by up to 0.52 eV, and may change it by more where the two atoms aren't neighbours or leave their sites."}, "notes": ["Two nearby atoms of unlike elements, from among Er and Si, were exchanged in a supercell of 88 atoms that repeats every 10.4 Å, and all atoms were relaxed in the fixed cell.", "Only the neutral defect was calculated, though in a crystal with a gap a charged one may cost less.", "The remaining notes are on the crystal's structure and ground state.", "Er is calculated as trivalent, with its 4f electrons held in the core, so their moment and levels are left out. Its PAW file is pslibrary's, regenerated with an added f projector that was set by agreement with VASP.", "The gap in r²SCAN is usually too narrow, but the 4f levels that are left out, above all Pr's and Tb's, can really lie inside a wide gap, and make the real one narrower still."], "values": {"energy_to_exchange_two_nearby_atoms_eV": 4.34}, "structure": {"cell": {"a": 6.809, "b": 8.89, "c": 4.724, "beta": 101.92}, "sites": [["Er", "4g", 0, 0.3069, 0], ["Si", "4i", 0.2195, 0, 0.4122], ["O", "2c", 0, 0, 0.5], ["O", "4i", 0.3826, 0, 0.7155], ["O", "8j", 0.2366, 0.1505, 0.2209]], "relaxed_in": "r²SCAN", "starting_structure": "a calculated one from the Materials Project"}, "ground_state": {"method": "r²SCAN", "program": "our DFT code", "energy_above_hull_meV_per_atom": 0, "magnetic_order_without_4f_moments": "none"}, "notes_on_the_results": {"notes": ["The cheapest pair is Er–Si (3.50 Å), whose exchange takes 4.34 eV.", "The mean distance to the atoms that were nearest to each site goes from 2.24 to 2.05 Å with Si on Er's site (6 O, which end at 1.64 to 3.45 Å) and from 1.63 to 2.12 Å with Er on Si's site (4 O, which end at 2.05 to 2.24 Å). Those atoms are each site's nearest before the swap, and needn't be so afterwards. The distances that shorten by 0.4 Å or more, to under 3.6 Å, are 3 O–Si from 2.24 to 1.68 Å, 1 Er–O from 3.61 to 2.47 Å, 1 Er–O from 3.61 to 2.60 Å, 1 Er–Si from 3.50 to 3.10 Å, 2 Er–O from 3.61 to 3.03 Å, 1 Er–O from 3.54 to 3.10 Å and 18 more, which may include new bonds. In all, 5 O move by 0.7 to 0.9 Å.", "The crystal's gap in r²SCAN is 5.44 eV, and the swap leaves 2.0 electrons in it, about 0.3 eV above the valence band.", "One Er lies 6.3 Å away, about as far as the supercell reaches, yet its bond to one O, which is 4.1 Å from the defect, goes from 2.29 to 2.13 Å. So the distortion may be that of the defect and its copies together, and a lone one's may differ. A learned potential (PET-OMat) gave DFT its first guesses, and found no other low minimum by pushing the atoms around this pair, leaving aside any in which it goes back. Also relaxed: Er–Si (3.45 Å), 0.82 eV higher; Er–Si (3.48 Å) from its first guess, 0.88 eV higher; Er–Si (3.48 Å) from a pushed guess, 1.00 eV higher."]}, "run_times": {"this_property": ["The learned potential PET-OMat, relaxations of a supercell with an antisite pair (88 atoms, 3 defect positions): 2.2 min on 16 vCPUs (Intel Xeon).", "Our DFT code, r²SCAN relaxation in a fixed cell, 5 runs (88 atoms, 9 k-points): from 22 s (6 steps) to 1.9 min (7 steps) on 16 vCPUs, summing to 5.7 min.", "Our DFT code, r²SCAN single point, 9 runs (88 atoms): from 23 s to 76 s (both of those: 9 k-points, spin-polarised) on 16 vCPUs, summing to 7.8 min.", "Our DFT code, r²SCAN single point, 2 runs (11 atoms): 4 s (72 k-points) and 5 s (128 k-points) on 4 vCPUs.", "Together these used 4.2 vCPU-hours.", "Its runs, timed or not, include those on the perfect crystal."]}}